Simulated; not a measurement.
{"formula": "C17H14F3N3O2S", "space_group": "P-1", "property": "Bader charges", "method": {"name": "r²SCAN+rVV10, with Bader's analysis of the density", "program": "our DFT code", "known_error": "In our tests on over 100 crystals, our DFT code's and VASP's mean charges of an element differed by 0.01 e in the median, and by about 0.3 e at most, in perchlorates, where our DFT code's match a calculation with all the electrons."}, "notes": ["Sites are numbered by element in the order of the structure's list, and are given only where an element's atoms differ by 0.05 e or more.", "A Bader charge is not an oxidation state: in a salt it's usually smaller, and in an alloy it also counts how the atoms share the space.", "Our own script averages the atoms' charges, and gives any maximum of the density on a bond between two like atoms of a non-metal or metalloid to those atoms.", "The remaining notes are on the crystal's structure and ground state.", "In a crystal of molecules, the gap in r²SCAN+rVV10 was typically 35 to 45% narrower than by G₀W₀ in our tests."], "structure": {"cell": {"a": 4.993, "b": 9.837, "c": 16.388, "alpha": 95.94, "beta": 97.08, "gamma": 99.79}, "sites": [["C", "2i", 0.0192, 0.3822, 0.1948], ["C", "2i", 0.0592, 0.3726, 0.1117], ["C", "2i", 0.0517, 0.9222, 0.1853], ["C", "2i", 0.1195, 0.7297, 0.9441], ["C", "2i", 0.1539, 0.8523, 0.5358], ["C", "2i", 0.1881, 0.1932, 0.8396], ["C", "2i", 0.1888, 0.7068, 0.7782], ["C", "2i", 0.2021, -0.0005, 0.1343], ["C", "2i", 0.2481, 0.7366, 0.5025], ["C", "2i", 0.2857, 0.4689, 0.0838], ["C", "2i", 0.2795, 0.9221, 0.6128], ["C", "2i", 0.3255, 0.82, 0.9175], ["C", "2i", 0.3651, 0.8112, 0.8341], ["C", "2i", 0.4119, 0.089, 0.1878], ["C", "2i", 0.4092, 0.2421, 0.3789], ["C", "2i", 0.4675, 0.6897, 0.5441], ["C", "2i", 0.4943, 0.8725, 0.6548], ["H", "2i", -0.0214, 0.8845, 0.5028], ["H", "2i", 0.0978, 0.7379, 1.0094], ["H", "2i", 0.1496, 0.4631, 0.2393], ["H", "2i", 0.1621, 0.9937, 0.0679], ["H", "2i", 0.2587, 0.4651, 0.0165], ["H", "2i", 0.2137, 0.6914, 0.7135], ["H", "2i", 0.2057, 1.0106, 0.6411], ["H", "2i", 0.2283, 0.7979, 0.3204], ["H", "2i", 0.2416, 0.2787, 0.3448], ["H", "2i", 0.2958, 0.5759, 0.1114], ["H", "2i", 0.4847, 0.441, 0.1034], ["H", "2i", 0.4584, 0.6897, 0.3424], ["H", "2i", 0.459, 0.8986, 0.9625], ["H", "2i", 0.4569, 0.3988, 0.4825], ["O", "2i", 0.1085, 0.5016, 0.4068], ["O", "2i", 0.1794, 0.3164, 0.6107], ["N", "2i", 0.1529, 0.9576, 0.2651], ["N", "2i", 0.2585, 0.702, 0.3345], ["N", "2i", 0.3724, 0.059, 0.2657], ["S", "2i", 0.0869, 0.6451, 0.405], ["F", "2i", 0.1133, 0.3189, 0.848], ["F", "2i", 0.3263, 0.1799, 0.9135], ["F", "2i", 0.3663, 0.1982, 0.7843]], "relaxed_in": "r²SCAN+rVV10", "starting_structure": "a measured one from the Crystallography Open Database"}, "values": {"mean_charges_e": {"C": 0.17, "H": 0.13, "O": -1.4, "N": -1.02, "S": 3.24, "F": -0.68}, "charges_of_unlike_sites_e": {"C1": -0.03, "C2": 0.0, "C3": 0.55, "C4": -0.03, "C5": -0.01, "C6": 1.86, "C7": -0.05, "C8": 0.01, "C9": -0.19, "C10": -0.02, "C11": -0.01, "C12": -0.03, "C13": 0.0, "C14": 0.42, "C15": 0.0, "C16": 0.02, "C17": 0.33, "H1": 0.09, "H2": 0.04, "H3": 0.08, "H4": 0.09, "H5": 0.03, "H6": 0.07, "H7": 0.11, "H8": 0.48, "H9": 0.11, "H10": 0.03, "H11": 0.05, "H12": 0.5, "H13": 0.04, "H14": 0.11, "N1": -0.72, "N2": -1.47, "N3": -0.88}, "mean_basin_volumes_Å3": {"C": 10.1, "H": 5.8, "O": 18.4, "N": 13.7, "S": 5.6, "F": 15.2}}, "ground_state": {"method": "r²SCAN+rVV10", "program": "our DFT code", "energy_above_hull_meV_per_atom": 299, "magnetic_order": "none"}, "notes_on_the_results": {"notes": ["The basins leave out 2% of the cell, where the density is under 0.001 electrons per bohr³.", "The remaining notes are on the crystal's structure and ground state.", "Its volume ends 6% smaller than in the measured structure from which it began. The calculation leaves out thermal and zero-point expansion."]}, "run_times": {"this_property": ["Our DFT code, r²SCAN+rVV10 single point with Bader charges (80 atoms, 56 k-points): 41 s on 16 vCPUs (AMD EPYC)."]}}